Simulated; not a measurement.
{"series": "Ions by the loss of H from GeH2X, in the gas", "what_changes": "the ligand X", "about": "These values are gathered from the members' own records, and the series may have further members that aren't given here. A pair of members is compared in the methods that have both. The methods disagree on it if two put it in opposite orders, each by more than any stated margin, and it's otherwise too close to tell if one is within that margin. Signs are counted likewise. A percentage is null where the mean size is within the margin. Agreement between methods doesn't show that they're right.", "quantities": [{"quantity": "the threshold at 0 K of dissociative attachment, with the electron on what is lost, in eV", "methods_and_checks": ["A threshold is the least energy that an electron has to bring for the parts at rest, with no barrier or resonance calculated, and a negative one means that the step gives out energy. Single points in PySCF, in a triple-zeta basis with diffuse functions (quadruple zeta for CCSD(T)), on ωB97X-D3(BJ) structures, with a shared spin–orbit shift and, unless the value is vertical, zero-point energy. A member may never have been made. Each ion has the lowest form that any start reached. Other isomers weren't searched for, and may lie lower. Thresholds of attachment aren't checked against measurements."], "members": [{"member": "e⁻ + GeH3 → GeH2 + H⁻ (X = H)", "ωB97M-V": 1.6, "PBE0-D3(BJ)": 1.87, "r²SCAN-D4": 1.93, "B2GP-PLYP-D3(BJ)": 1.9, "CCSD(T)": 1.72}, {"member": "e⁻ + GeH2Me → GeHMe + H⁻ (X = Me)", "ωB97M-V": 1.54, "PBE0-D3(BJ)": 1.8, "r²SCAN-D4": 1.85, "B2GP-PLYP-D3(BJ)": 1.83, "CCSD(T)": 1.66}, {"member": "e⁻ + GeH2Et → GeHEt + H⁻ (X = Et)", "ωB97M-V": 1.55, "PBE0-D3(BJ)": 1.81, "r²SCAN-D4": 1.85, "B2GP-PLYP-D3(BJ)": 1.84, "CCSD(T)": 1.67}, {"member": "e⁻ + GeH2(iPr) → GeH(iPr) + H⁻ (X = iPr, isopropyl)", "ωB97M-V": 1.58, "PBE0-D3(BJ)": 1.83, "r²SCAN-D4": 1.88, "B2GP-PLYP-D3(BJ)": 1.85, "CCSD(T)": 1.69}, {"member": "e⁻ + GeH2(iBu) → GeH(iBu) + H⁻ (X = iBu, isobutyl)", "ωB97M-V": 1.55, "PBE0-D3(BJ)": 1.8, "r²SCAN-D4": 1.85, "B2GP-PLYP-D3(BJ)": 1.83, "CCSD(T)": 1.67}, {"member": "e⁻ + GeH2(tBu) → GeH(tBu) + H⁻ (X = tBu, tert-butyl)", "ωB97M-V": 1.6, "PBE0-D3(BJ)": 1.85, "r²SCAN-D4": 1.9, "B2GP-PLYP-D3(BJ)": 1.87, "CCSD(T)": 1.7}, {"member": "e⁻ + GeH2(CF3) → GeH(CF3) + H⁻ (X = CF3, trifluoromethyl)", "ωB97M-V": 1.47, "PBE0-D3(BJ)": 1.74, "r²SCAN-D4": 1.79, "B2GP-PLYP-D3(BJ)": 1.76, "CCSD(T)": 1.59}, {"member": "e⁻ + GeH2(vinyl) → GeH(vinyl) + H⁻ (X = vinyl, vinyl)", "ωB97M-V": 1.48, "PBE0-D3(BJ)": 1.75, "r²SCAN-D4": 1.81, "B2GP-PLYP-D3(BJ)": 1.74, "CCSD(T)": 1.61}, {"member": "e⁻ + GeH2Ph → GeHPh + H⁻ (X = Ph)", "ωB97M-V": 1.46, "PBE0-D3(BJ)": 1.72, "r²SCAN-D4": 1.77, "B2GP-PLYP-D3(BJ)": 1.7, "CCSD(T)": 1.57}, {"member": "e⁻ + GeH2(SiH3) → GeH(SiH3) + H⁻ (X = SiH3, silyl)", "ωB97M-V": 1.73, "PBE0-D3(BJ)": 1.97, "r²SCAN-D4": 2.04, "B2GP-PLYP-D3(BJ)": 2.02, "CCSD(T)": 1.85}, {"member": "e⁻ + GeH2(GeH3) → GeH(GeH3) + H⁻ (X = GeH3, germyl)", "ωB97M-V": 1.66, "PBE0-D3(BJ)": 1.91, "r²SCAN-D4": 1.97, "B2GP-PLYP-D3(BJ)": 1.95, "CCSD(T)": 1.78}, {"member": "e⁻ + GeH2F → GeHF + H⁻ (X = F)", "ωB97M-V": 1.0, "PBE0-D3(BJ)": 1.28, "r²SCAN-D4": 1.31, "B2GP-PLYP-D3(BJ)": 1.3, "CCSD(T)": 1.12}, {"member": "e⁻ + GeH2Cl → GeHCl + H⁻ (X = Cl)", "ωB97M-V": 1.08, "PBE0-D3(BJ)": 1.33, "r²SCAN-D4": 1.36, "B2GP-PLYP-D3(BJ)": 1.36, "CCSD(T)": 1.19}, {"member": "e⁻ + GeH2Br → GeHBr + H⁻ (X = Br)", "ωB97M-V": 1.1, "PBE0-D3(BJ)": 1.33, "r²SCAN-D4": 1.36, "B2GP-PLYP-D3(BJ)": 1.36, "CCSD(T)": 1.2}, {"member": "e⁻ + GeH2I → GeHI + H⁻ (X = I)", "ωB97M-V": 1.13, "PBE0-D3(BJ)": 1.36, "r²SCAN-D4": 1.38, "B2GP-PLYP-D3(BJ)": 1.38, "CCSD(T)": 1.23}, {"member": "e⁻ + GeH2(NH2) → GeH(NH2) + H⁻ (X = NH2, amido)", "ωB97M-V": 0.88, "PBE0-D3(BJ)": 1.14, "r²SCAN-D4": 1.15, "B2GP-PLYP-D3(BJ)": 1.14, "CCSD(T)": 0.96}, {"member": "e⁻ + GeH2(NMe2) → GeH(NMe2) + H⁻ (X = NMe2, dimethylamido)", "ωB97M-V": 0.87, "PBE0-D3(BJ)": 1.13, "r²SCAN-D4": 1.14, "B2GP-PLYP-D3(BJ)": 1.11, "CCSD(T)": 0.92}, {"member": "e⁻ + GeH2(OH) → GeH(OH) + H⁻ (X = OH, hydroxo)", "ωB97M-V": 0.97, "PBE0-D3(BJ)": 1.23, "r²SCAN-D4": 1.25, "B2GP-PLYP-D3(BJ)": 1.24, "CCSD(T)": 1.06}, {"member": "e⁻ + GeH2(OMe) → GeH(OMe) + H⁻ (X = OMe, methoxo)", "ωB97M-V": 0.93, "PBE0-D3(BJ)": 1.19, "r²SCAN-D4": 1.21, "B2GP-PLYP-D3(BJ)": 1.2, "CCSD(T)": 1.03}], "agreement": {"margin": 0.05, "all methods": {"on_each_member's_sign": {"agree": 19, "disagree": 0}, "on_each_pair's_order": {"agree": 141, "disagree": 0, "too_close_to_tell": 30}}, "PBE0-D3(BJ) against ωB97M-V": {"on_each_member's_sign": {"agree": 19, "disagree": 0}, "on_each_pair's_order": {"agree": 142, "disagree": 0, "too_close_to_tell": 29}, "mean_difference": 0.256, "mean_absolute_difference_as_percent_of_the_mean_size": 19.3, "mean_absolute_difference_in_changes_between_members_as_percent_of_their_mean_size": 4.2}, "r²SCAN-D4 against ωB97M-V": {"on_each_member's_sign": {"agree": 19, "disagree": 0}, "on_each_pair's_order": {"agree": 141, "disagree": 0, "too_close_to_tell": 30}, "mean_difference": 0.296, "mean_absolute_difference_as_percent_of_the_mean_size": 22.3, "mean_absolute_difference_in_changes_between_members_as_percent_of_their_mean_size": 7.6}, "B2GP-PLYP-D3(BJ) against ωB97M-V": {"on_each_member's_sign": {"agree": 19, "disagree": 0}, "on_each_pair's_order": {"agree": 146, "disagree": 0, "too_close_to_tell": 25}, "mean_difference": 0.274, "mean_absolute_difference_as_percent_of_the_mean_size": 20.7, "mean_absolute_difference_in_changes_between_members_as_percent_of_their_mean_size": 6.3}, "CCSD(T) against ωB97M-V": {"on_each_member's_sign": {"agree": 19, "disagree": 0}, "on_each_pair's_order": {"agree": 146, "disagree": 0, "too_close_to_tell": 25}, "mean_difference": 0.107, "mean_absolute_difference_as_percent_of_the_mean_size": 8.1, "mean_absolute_difference_in_changes_between_members_as_percent_of_their_mean_size": 5.6}}}, {"quantity": "the threshold at 0 K of dissociative ionisation, in eV", "methods_and_checks": ["A threshold is the least energy that an electron has to bring for the parts at rest, with no barrier or resonance calculated, and a negative one means that the step gives out energy. Single points in PySCF, in a triple-zeta basis with diffuse functions (quadruple zeta for CCSD(T)), on ωB97X-D3(BJ) structures, with a shared spin–orbit shift and, unless the value is vertical, zero-point energy. A member may never have been made. Each ion has the lowest form that any start reached. Other isomers weren't searched for, and may lie lower. The check that follows covers only the members that are marked as within it. On 16 measured thresholds of dissociative ionisation (of halomethanes, three hydrides and three carbonyls), ωB97M-V is off by a mean of 0.25 eV (2.1%), which passes the limit of 3% that was set beforehand, as do its trends."], "members": [{"member": "e⁻ + GeH3 → GeH2⁺ (as loosely held pieces) + H + 2 e⁻ (X = H)", "note": "GeH2⁺ has 2 stretched or broken Ge–H bonds (2.19 Å) and 1 new H–H contact at a bonding distance (0.77 Å). Without the long bonds, its pieces are Ge (Hirshfeld charge +0.82) and H2 (Hirshfeld charge +0.18). So this value isn't comparable with an intact ion's.", "ωB97M-V": 11.1, "PBE0-D3(BJ)": 11.25, "r²SCAN-D4": 11.51, "B2GP-PLYP-D3(BJ)": 11.15, "CCSD(T)": 11.33}, {"member": "e⁻ + GeH2Me → GeHMe⁺ (rearranged) + H + 2 e⁻ (X = Me)", "note": "GeHMe⁺ has 1 stretched or broken Ge–H bond (2.23 Å) and 1 new C–H contact at a bonding distance (1.11 Å). So this value isn't comparable with an intact ion's.", "ωB97M-V": 10.44, "PBE0-D3(BJ)": 10.56, "r²SCAN-D4": 10.8, "B2GP-PLYP-D3(BJ)": 10.52, "CCSD(T)": 10.7}, {"member": "e⁻ + GeH2Et → GeHEt⁺ + H + 2 e⁻ (X = Et)", "ωB97M-V": 10.47, "PBE0-D3(BJ)": 10.45, "r²SCAN-D4": 10.57, "B2GP-PLYP-D3(BJ)": 10.46, "CCSD(T)": 10.66}, {"member": "e⁻ + GeH2(iPr) → GeH(iPr)⁺ + H + 2 e⁻ (X = iPr, isopropyl)", "ωB97M-V": 10.26, "PBE0-D3(BJ)": 10.22, "r²SCAN-D4": 10.33, "B2GP-PLYP-D3(BJ)": 10.25, "CCSD(T)": 10.47}, {"member": "e⁻ + GeH2(iBu) → GeH(iBu)⁺ + H + 2 e⁻ (X = iBu, isobutyl)", "ωB97M-V": 10.18, "PBE0-D3(BJ)": 10.12, "r²SCAN-D4": 10.22, "B2GP-PLYP-D3(BJ)": 10.17, "CCSD(T)": 10.37}, {"member": "e⁻ + GeH2(tBu) → GeH(tBu)⁺ + H + 2 e⁻ (X = tBu, tert-butyl)", "ωB97M-V": 10.11, "PBE0-D3(BJ)": 10.04, "r²SCAN-D4": 10.15, "B2GP-PLYP-D3(BJ)": 10.11, "CCSD(T)": 10.32}, {"member": "e⁻ + GeH2(CF3) → GeH(CF3)⁺ + H + 2 e⁻ (X = CF3, trifluoromethyl)", "ωB97M-V": 11.66, "PBE0-D3(BJ)": 11.61, "r²SCAN-D4": 11.72, "B2GP-PLYP-D3(BJ)": 11.69, "CCSD(T)": 11.88}, {"member": "e⁻ + GeH2(vinyl) → GeH(vinyl)⁺ (rearranged) + H + 2 e⁻ (X = vinyl, vinyl)", "note": "GeH(vinyl)⁺ has 1 stretched or broken Ge–H bond (2.71 Å), 1 new Ge–C contact at a bonding distance (2.21 Å) and 1 new C–H contact at a bonding distance (1.09 Å). So this value isn't comparable with an intact ion's.", "ωB97M-V": 9.51, "PBE0-D3(BJ)": 9.51, "r²SCAN-D4": 9.7, "B2GP-PLYP-D3(BJ)": 9.55, "CCSD(T)": 9.78}, {"member": "e⁻ + GeH2Ph → GeHPh⁺ + H + 2 e⁻ (X = Ph)", "ωB97M-V": 10.25, "PBE0-D3(BJ)": 10.18, "r²SCAN-D4": 10.28, "B2GP-PLYP-D3(BJ)": 10.15, "CCSD(T)": 10.39}, {"member": "e⁻ + GeH2(SiH3) → GeH(SiH3)⁺ (rearranged) + H + 2 e⁻ (X = SiH3, silyl)", "note": "GeH(SiH3)⁺ has 1 new Si–H contact at a bonding distance (1.54 Å). So this value isn't comparable with an intact ion's.", "ωB97M-V": 10.41, "PBE0-D3(BJ)": 10.51, "r²SCAN-D4": 10.69, "B2GP-PLYP-D3(BJ)": 10.47, "CCSD(T)": 10.65}, {"member": "e⁻ + GeH2(GeH3) → GeH(GeH3)⁺ + H + 2 e⁻ (X = GeH3, germyl)", "ωB97M-V": 10.58, "PBE0-D3(BJ)": 10.61, "r²SCAN-D4": 10.78, "B2GP-PLYP-D3(BJ)": 10.58, "CCSD(T)": 10.77}, {"member": "e⁻ + GeH2F → GeHF⁺ + H + 2 e⁻ (X = F)", "ωB97M-V": 11.5, "PBE0-D3(BJ)": 11.52, "r²SCAN-D4": 11.6, "B2GP-PLYP-D3(BJ)": 11.49, "CCSD(T)": 11.65}, {"member": "e⁻ + GeH2Cl → GeHCl⁺ + H + 2 e⁻ (X = Cl)", "ωB97M-V": 11.21, "PBE0-D3(BJ)": 11.2, "r²SCAN-D4": 11.28, "B2GP-PLYP-D3(BJ)": 11.18, "CCSD(T)": 11.34}, {"member": "e⁻ + GeH2Br → GeHBr⁺ + H + 2 e⁻ (X = Br)", "ωB97M-V": 11.05, "PBE0-D3(BJ)": 11.02, "r²SCAN-D4": 11.11, "B2GP-PLYP-D3(BJ)": 11.0, "CCSD(T)": 11.17}, {"member": "e⁻ + GeH2I → GeHI⁺ + H + 2 e⁻ (X = I)", "ωB97M-V": 10.83, "PBE0-D3(BJ)": 10.77, "r²SCAN-D4": 10.85, "B2GP-PLYP-D3(BJ)": 10.73, "CCSD(T)": 10.88}, {"member": "e⁻ + GeH2(NH2) → GeH(NH2)⁺ + H + 2 e⁻ (X = NH2, amido)", "ωB97M-V": 10.35, "PBE0-D3(BJ)": 10.35, "r²SCAN-D4": 10.44, "B2GP-PLYP-D3(BJ)": 10.3, "CCSD(T)": 10.44}, {"member": "e⁻ + GeH2(NMe2) → GeH(NMe2)⁺ + H + 2 e⁻ (X = NMe2, dimethylamido)", "ωB97M-V": 9.97, "PBE0-D3(BJ)": 9.93, "r²SCAN-D4": 10.0, "B2GP-PLYP-D3(BJ)": 9.85, "CCSD(T)": 9.98}, {"member": "e⁻ + GeH2(OH) → GeH(OH)⁺ + H + 2 e⁻ (X = OH, hydroxo)", "ωB97M-V": 10.74, "PBE0-D3(BJ)": 10.75, "r²SCAN-D4": 10.83, "B2GP-PLYP-D3(BJ)": 10.72, "CCSD(T)": 10.88}, {"member": "e⁻ + GeH2(OMe) → GeH(OMe)⁺ + H + 2 e⁻ (X = OMe, methoxo)", "ωB97M-V": 10.47, "PBE0-D3(BJ)": 10.44, "r²SCAN-D4": 10.49, "B2GP-PLYP-D3(BJ)": 10.39, "CCSD(T)": 10.57}], "agreement": {"margin": 0.05, "all methods": {"on_each_member's_sign": {"agree": 19, "disagree": 0}, "on_each_pair's_order": {"agree": 151, "disagree": 3, "too_close_to_tell": 17}}, "PBE0-D3(BJ) against ωB97M-V": {"on_each_member's_sign": {"agree": 19, "disagree": 0}, "on_each_pair's_order": {"agree": 160, "disagree": 2, "too_close_to_tell": 9}, "mean_difference": -0.00263, "mean_absolute_difference_as_percent_of_the_mean_size": 0.5, "mean_absolute_difference_in_changes_between_members_as_percent_of_their_mean_size": 11.2}, "r²SCAN-D4 against ωB97M-V": {"on_each_member's_sign": {"agree": 19, "disagree": 0}, "on_each_pair's_order": {"agree": 156, "disagree": 3, "too_close_to_tell": 12}, "mean_difference": 0.119, "mean_absolute_difference_as_percent_of_the_mean_size": 1.1, "mean_absolute_difference_in_changes_between_members_as_percent_of_their_mean_size": 19.4}, "B2GP-PLYP-D3(BJ) against ωB97M-V": {"on_each_member's_sign": {"agree": 19, "disagree": 0}, "on_each_pair's_order": {"agree": 158, "disagree": 1, "too_close_to_tell": 12}, "mean_difference": -0.0174, "mean_absolute_difference_as_percent_of_the_mean_size": 0.4, "mean_absolute_difference_in_changes_between_members_as_percent_of_their_mean_size": 10.6}, "CCSD(T) against ωB97M-V": {"on_each_member's_sign": {"agree": 19, "disagree": 0}, "on_each_pair's_order": {"agree": 157, "disagree": 1, "too_close_to_tell": 13}, "mean_difference": 0.165, "mean_absolute_difference_as_percent_of_the_mean_size": 1.6, "mean_absolute_difference_in_changes_between_members_as_percent_of_their_mean_size": 13.3}}}, {"quantity": "the threshold at 0 K of dissociative attachment, with the electron on what remains, in eV", "methods_and_checks": ["A threshold is the least energy that an electron has to bring for the parts at rest, with no barrier or resonance calculated, and a negative one means that the step gives out energy. Single points in PySCF, in a triple-zeta basis with diffuse functions (quadruple zeta for CCSD(T)), on ωB97X-D3(BJ) structures, with a shared spin–orbit shift and, unless the value is vertical, zero-point energy. A member may never have been made. Each ion has the lowest form that any start reached. Other isomers weren't searched for, and may lie lower. Thresholds of attachment aren't checked against measurements."], "members": [{"member": "e⁻ + GeH3 → GeH2⁻ + H (X = H)", "ωB97M-V": 1.35, "PBE0-D3(BJ)": 1.29, "r²SCAN-D4": 1.31, "B2GP-PLYP-D3(BJ)": 1.38, "CCSD(T)": 1.38}, {"member": "e⁻ + GeH2Me → GeHMe⁻ + H (X = Me)", "ωB97M-V": 1.6, "PBE0-D3(BJ)": 1.56, "r²SCAN-D4": 1.57, "B2GP-PLYP-D3(BJ)": 1.61, "CCSD(T)": 1.61}, {"member": "e⁻ + GeH2Et → GeHEt⁻ + H (X = Et)", "ωB97M-V": 1.56, "PBE0-D3(BJ)": 1.51, "r²SCAN-D4": 1.52, "B2GP-PLYP-D3(BJ)": 1.56, "CCSD(T)": 1.56}, {"member": "e⁻ + GeH2(iPr) → GeH(iPr)⁻ + H (X = iPr, isopropyl)", "ωB97M-V": 1.5, "PBE0-D3(BJ)": 1.45, "r²SCAN-D4": 1.46, "B2GP-PLYP-D3(BJ)": 1.5, "CCSD(T)": 1.5}, {"member": "e⁻ + GeH2(iBu) → GeH(iBu)⁻ + H (X = iBu, isobutyl)", "ωB97M-V": 1.51, "PBE0-D3(BJ)": 1.47, "r²SCAN-D4": 1.47, "B2GP-PLYP-D3(BJ)": 1.52, "CCSD(T)": 1.52}, {"member": "e⁻ + GeH2(tBu) → GeH(tBu)⁻ + H (X = tBu, tert-butyl)", "ωB97M-V": 1.45, "PBE0-D3(BJ)": 1.41, "r²SCAN-D4": 1.41, "B2GP-PLYP-D3(BJ)": 1.45, "CCSD(T)": 1.44}, {"member": "e⁻ + GeH2(CF3) → GeH(CF3)⁻ + H (X = CF3, trifluoromethyl)", "ωB97M-V": 0.56, "PBE0-D3(BJ)": 0.56, "r²SCAN-D4": 0.57, "B2GP-PLYP-D3(BJ)": 0.57, "CCSD(T)": 0.58}, {"member": "e⁻ + GeH2(vinyl) → GeH(vinyl)⁻ + H (X = vinyl, vinyl)", "ωB97M-V": 1.32, "PBE0-D3(BJ)": 1.27, "r²SCAN-D4": 1.27, "B2GP-PLYP-D3(BJ)": 1.33, "CCSD(T)": 1.34}, {"member": "e⁻ + GeH2Ph → GeHPh⁻ + H (X = Ph)", "ωB97M-V": 1.16, "PBE0-D3(BJ)": 1.11, "r²SCAN-D4": 1.11, "B2GP-PLYP-D3(BJ)": 1.17, "CCSD(T)": 1.16}, {"member": "e⁻ + GeH2(SiH3) → GeH(SiH3)⁻ + H (X = SiH3, silyl)", "ωB97M-V": 0.96, "PBE0-D3(BJ)": 0.9, "r²SCAN-D4": 0.92, "B2GP-PLYP-D3(BJ)": 1.0, "CCSD(T)": 0.99}, {"member": "e⁻ + GeH2(GeH3) → GeH(GeH3)⁻ + H (X = GeH3, germyl)", "ωB97M-V": 0.88, "PBE0-D3(BJ)": 0.83, "r²SCAN-D4": 0.84, "B2GP-PLYP-D3(BJ)": 0.9, "CCSD(T)": 0.9}, {"member": "e⁻ + GeH2F → GeHF⁻ + H (X = F)", "ωB97M-V": 0.88, "PBE0-D3(BJ)": 0.84, "r²SCAN-D4": 0.88, "B2GP-PLYP-D3(BJ)": 0.91, "CCSD(T)": 0.93}, {"member": "e⁻ + GeH2Cl → GeHCl⁻ + H (X = Cl)", "ωB97M-V": 0.6, "PBE0-D3(BJ)": 0.57, "r²SCAN-D4": 0.61, "B2GP-PLYP-D3(BJ)": 0.61, "CCSD(T)": 0.63}, {"member": "e⁻ + GeH2Br → GeHBr⁻ + H (X = Br)", "ωB97M-V": 0.5, "PBE0-D3(BJ)": 0.48, "r²SCAN-D4": 0.52, "B2GP-PLYP-D3(BJ)": 0.52, "CCSD(T)": 0.52}, {"member": "e⁻ + GeH2I → GeHI⁻ + H (X = I)", "ωB97M-V": 0.37, "PBE0-D3(BJ)": 0.36, "r²SCAN-D4": 0.4, "B2GP-PLYP-D3(BJ)": 0.4, "CCSD(T)": 0.4}, {"member": "e⁻ + GeH2(NH2) → GeH(NH2)⁻ + H (X = NH2, amido)", "ωB97M-V": 1.54, "PBE0-D3(BJ)": 1.5, "r²SCAN-D4": 1.54, "B2GP-PLYP-D3(BJ)": 1.55, "CCSD(T)": 1.54}, {"member": "e⁻ + GeH2(NMe2) → GeH(NMe2)⁻ + H (X = NMe2, dimethylamido)", "ωB97M-V": 1.41, "PBE0-D3(BJ)": 1.38, "r²SCAN-D4": 1.42, "B2GP-PLYP-D3(BJ)": 1.43, "CCSD(T)": 1.41}, {"member": "e⁻ + GeH2(OH) → GeH(OH)⁻ + H (X = OH, hydroxo)", "ωB97M-V": 1.21, "PBE0-D3(BJ)": 1.18, "r²SCAN-D4": 1.21, "B2GP-PLYP-D3(BJ)": 1.23, "CCSD(T)": 1.24}, {"member": "e⁻ + GeH2(OMe) → GeH(OMe)⁻ + H (X = OMe, methoxo)", "ωB97M-V": 1.12, "PBE0-D3(BJ)": 1.08, "r²SCAN-D4": 1.12, "B2GP-PLYP-D3(BJ)": 1.15, "CCSD(T)": 1.15}], "agreement": {"margin": 0.05, "all methods": {"on_each_member's_sign": {"agree": 19, "disagree": 0}, "on_each_pair's_order": {"agree": 152, "disagree": 0, "too_close_to_tell": 19}}, "PBE0-D3(BJ) against ωB97M-V": {"on_each_member's_sign": {"agree": 19, "disagree": 0}, "on_each_pair's_order": {"agree": 158, "disagree": 0, "too_close_to_tell": 13}, "mean_difference": -0.0384, "mean_absolute_difference_as_percent_of_the_mean_size": 3.4, "mean_absolute_difference_in_changes_between_members_as_percent_of_their_mean_size": 3.8}, "r²SCAN-D4 against ωB97M-V": {"on_each_member's_sign": {"agree": 19, "disagree": 0}, "on_each_pair's_order": {"agree": 153, "disagree": 0, "too_close_to_tell": 18}, "mean_difference": -0.0174, "mean_absolute_difference_as_percent_of_the_mean_size": 2.3, "mean_absolute_difference_in_changes_between_members_as_percent_of_their_mean_size": 6.6}, "B2GP-PLYP-D3(BJ) against ωB97M-V": {"on_each_member's_sign": {"agree": 19, "disagree": 0}, "on_each_pair's_order": {"agree": 156, "disagree": 0, "too_close_to_tell": 15}, "mean_difference": 0.0163, "mean_absolute_difference_as_percent_of_the_mean_size": 1.4, "mean_absolute_difference_in_changes_between_members_as_percent_of_their_mean_size": 2.9}, "CCSD(T) against ωB97M-V": {"on_each_member's_sign": {"agree": 19, "disagree": 0}, "on_each_pair's_order": {"agree": 157, "disagree": 0, "too_close_to_tell": 14}, "mean_difference": 0.0168, "mean_absolute_difference_as_percent_of_the_mean_size": 1.6, "mean_absolute_difference_in_changes_between_members_as_percent_of_their_mean_size": 3.9}}}]}